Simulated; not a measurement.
{"formula": "LiSnCl3", "space_group": "R3c", "property": "band gap", "method": {"name": "HSE06, without phonons or spin–orbit coupling, but for the values that name the coupling", "program": "dft"}, "notes": ["HSE06's band edges were sought on its k-mesh, at points where the ground state's bands lie at or near their edges, and where its own levels pointed to a narrower gap. So a place that symmetry doesn't fix is usually taken from those bands, and is only rough.", "The change that spin–orbit coupling makes to the gap is from HSE06 made self-consistent with it.", "If this is a halide perovskite, its gap with the coupling is far too narrow: in our tests by 0.5 eV with germanium, and in static cubic cells by 1.1 to 2.1 with tin and 1.5 with lead.", "Coordinates of k are in the reciprocal axes of the conventional cell."], "values": {"band_gap_eV": 4.59, "gap_type": "indirect", "valence_top_at": "near k = (0.06, 0.17, 1.39)", "conduction_bottom_at": "zone-boundary point k = (0, 0.5, 1)", "least_direct_gap_eV": 4.66, "least_direct_gap_at": "zone-boundary point k = (0, 0.5, 1)", "band_gap_with_spin_orbit_eV": 4.54, "least_direct_gap_with_spin_orbit_eV": 4.61}, "structure": {"cell": {"a": 6.91, "c": 17.615}, "sites": [["Li", "6a", 0, 0, 0], ["Sn", "6a", 0, 0, 0.1951], ["Cl", "18b", 0.0125, 0.4348, 0.2636]], "relaxed_in": "r²SCAN+rVV10", "starting_structure": "a calculated one from the Materials Project"}, "ground_state": {"method": "r²SCAN+rVV10", "program": "dft", "energy_above_hull_meV_per_atom": 19, "band_gap_eV": 3.99, "band_gap_with_spin_orbit_eV": 3.94, "magnetic_order": "none"}, "notes_on_the_results": {"on_the_method": {"known_error": "In our tests on ten ionic halides to which it gave 4 to 6 eV, HSE06 was 1.1 to 2.6 eV narrower than the measured band gap."}}, "run_times": {"this_property": ["HSE06 single point with band energies, 2 runs (10 atoms): 8 s (16 k-points, bands at 1 k-point) and 12 s (3×3×3 k-mesh, bands at 4 k-points) on 16 vCPUs (Intel Xeon).", "HSE06+SOC single point with band energies (10 atoms, 16 k-points, bands at 1 k-point): 36 s on 16 vCPUs (AMD EPYC).", "Together these used 15 vCPU-minutes."]}}